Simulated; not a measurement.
{"formula": "AgCuHgGeS4", "space_group": "I-4", "property": "point defect", "of": {"defect": "Mg on Cu's site"}, "method": {"name": "r²SCAN supercell at one k-point, searched from several starting structures in PBEsol, corrected for its size, and set against HSE06's band edges", "program": "VASP 6.6.1, with our DFT code for the band edges and the permittivity, and pydefect 0.10.1 for the correction", "known_error": "Twenty donors' levels were 0.15 eV from measured ones on average, but the seven deeper than 0.1 eV were 0.4 off and the worst 1.4; formation energies were 0.5 eV off for Schottky and Frenkel pairs, nearly all in halides, and a like calculation of neutral oxygen vacancies was 0.8 eV off."}, "notes": ["Charges from +1 to −1 were calculated, in a supercell of 48 atoms whose images lie 10.4 Å apart. There, at one mean-value k-point, away from Γ, VASP relaxed eight defect structures with PBEsol, and then, with r²SCAN, the best at each charge that the defect held. A relaxation stops, often at its first step in the second functional, once it is predicted to gain under 4 meV more in the first or 8 meV in the second, and that gain is counted. One that runs out of steps may have up to 50 meV left. The size correction (after Kumagai and Oba) uses a static permittivity of 11.8 to 16.1 by axis, from our DFT code's perturbation theory with r²SCAN. That functional gives this crystal a direct gap of only 0.28 eV, so the permittivity is a rough one, from a coarse k-mesh that avoids the points of high symmetry.", "Only the nearest neighbours are listed, so longer bonds may be left out.", "The remaining notes are on the crystal's structure and ground state.", "r²SCAN puts Cu's and Ag's filled d levels too high, so such a compound's gap is typically 0.6 to 1.1 eV too narrow, and can close."], "caution": "Some of these results are doubtful; see the notes after them.", "structure": {"cell": {"a": 5.632, "c": 10.804}, "sites": [["Ag", "2a", 0, 0, 0], ["Cu", "2b", 0, 0, 0.5], ["Hg", "2c", 0, 0.5, 0.25], ["Ge", "2d", 0, 0.5, 0.75], ["S", "8g", 0.2051, 0.2579, 0.6237]], "relaxed_in": "r²SCAN", "starting_structure": "a calculated one from the Open Quantum Materials Database"}, "values": {"host_band_gap_eV": 1.04, "stable_charges": [1, 0], "transition_levels": [{"charges": "+1/0", "above_valence_band_eV": 1.03, "below_conduction_band_eV": 0.01, "kind": "shallow donor"}], "formation_energy_with_fermi_level_at_valence_band_top_eV": {"+1": -0.31, "0": 0.72}, "formation_energy_with_fermi_level_in_mid_gap_eV": 0.21, "growth_for_these_energies": {"favours_the_defect": "most", "chemical_potentials_from_elements_at_0_K_eV": {"Mg": -3.0, "Cu": -0.43}, "in_equilibrium_with": ["the phases into which the crystal would decompose, in its place", "elemental Hg", "solid Ag₂HgGeS₄ from the Materials Project", "solid Mg₂GeS₄ from the Materials Project"]}}, "ground_state": {"method": "r²SCAN", "program": "our DFT code", "energy_above_hull_meV_per_atom": 6, "magnetic_order": "none"}, "notes_on_the_results": {"notes": ["Aligned by the mean electrostatic potential, HSE06's valence-band top lies 0.58 eV below r²SCAN's, and its conduction-band bottom 0.17 eV above r²SCAN's, whose gap is 0.28 eV with the supercell's settings. These values leave out spin–orbit coupling, which narrows the ground state's gap by 0.03 eV. Unless it is said below, a deep level stays put while those edges move, so its depth changes by that edge's shift.", "The level (+1/0) is shallow: no deeper state of its electron was found by a search that began in PBEsol, and a hydrogen-like model with a calculated band mass of 0.12 free-electron masses binds it by under 0.01 eV.", "At a charge of +1, it has 4 S at 2.42 Å, where Cu had 4 S at 2.29 Å.", "These energies put the crystal 6 meV per atom above its competing phases of other formulas, which is within the functional's error, so it is taken as level with them, which narrows the chemical potentials' range or fixes them.", "At a charge of −1 the extra electrons spread widely from each of the search's usual starting structures that settled in PBEsol, whose conduction band lies too low. So four distorted starting structures were relaxed again at a k-point where that band lies 0.40 eV higher. The lowest structure that kept those electrons localised gave no such state back at the usual k-point, with its atoms held. A DX centre isn't ruled out.", "With the Fermi level less than 0.31 eV above the valence-band top its energy is below zero, so it would form until it had pushed the Fermi level back."]}, "run_times": {"this_property": ["Our DFT code, r²SCAN single point (8 atoms, 4×4×4 k-mesh): 8 s on 4 vCPUs (Intel Xeon Platinum 8488C).", "Our DFT code, HSE06 single point with band energies (8 atoms, 5×5×5 k-mesh, bands at 1 k-point): 70 s on 16 vCPUs (AMD EPYC).", "Our DFT code, r²SCAN single point with band energies (8 atoms, 5×5×5 k-mesh, bands at 4 k-points): 10 s on 4 vCPUs (AMD EPYC).", "Our DFT code, r²SCAN DFPT permittivity and Born charges with their ground state (8 atoms, 4×4×4 k-mesh): 6.6 min on 4 vCPUs (AMD EPYC).", "Our DFT code, r²SCAN DFPT Γ-point phonons with their ground state (8 atoms, 4×4×4 k-mesh): 6.0 min on 16 vCPUs (AMD EPYC).", "pydefect, finite-size charge corrections, 9 runs: 1 to 3 s each on 4 vCPUs (AMD EPYC), summing to 15 s.", "Its runs, timed or not, include those on the perfect crystal, and any on an element, but not those behind its hull of competing phases."]}}